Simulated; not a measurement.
{"formula": "La6BiS4", "space_group": "Cmcm", "property": "relaxed structure and formation energy", "method": {"name": "r²SCAN+rVV10", "program": "dft", "known_error": "On compounds with a large volume per atom in our tests, it missed measured formation enthalpies by 0.06 eV per atom and volumes by 1.7% on average. Its competing phases and elements may have used any of our builds. Put on one zero, their energies agreed within 0.13 meV per atom in nine of ten, but about one magnetic run in fifty ended in another state."}, "notes": ["A learned potential took the relaxation's first steps, and DFT finished it. No distortion of lower symmetry was looked for, except any that an order of spins or orbitals brings, so the crystal may be unstable against one.", "The values with spin–orbit coupling rest on a further run, with no atom moved and the spins started along c. All the others leave it out.", "The hull is built from a list of measured and predicted phases of these elements, in the same method. Most of those were relaxed by a learned potential and then loosely by DFT, which in a few left the potential's cell as it was.", "Without spin–orbit coupling, which lowers free atoms of Tl, Pb, Bi and Po, the cohesive energy is too high.", "The states at the Fermi level are averaged over about 0.1 eV.", "A label such as La1 counts that element's sites, in the structure's order.", "The formation energy is relative to double hcp La, rhombohedral Bi and orthorhombic S₈.", "Our list of phases has no other structure of this formula, so none was compared."], "caution": "Some of these results are doubtful; see the notes after them.", "structure": {"cell": {"a": 4.262, "b": 13.676, "c": 21.302}, "sites": [["La", "4a", 0, 0, 0], ["La", "4c", 0, 0.1576, 0.25], ["La", "8f", 0, 0.2693, 0.586], ["La", "8f", 0, 0.4596, 0.1568], ["Bi", "4c", 0, 0.8387, 0.25], ["S", "8f", 0, 0.0947, 0.1218], ["S", "8f", 0, 0.3611, 0.0376]], "relaxed_in": "r²SCAN+rVV10", "before_relaxation": {"source": "a calculated one from the Alexandria database", "space_group": "Cmcm", "cell": {"a": 4.276, "b": 13.734, "c": 21.342}, "sites": [["La", "4a", 0, 0, 0], ["La", "4c", 0, 0.1585, 0.25], ["La", "8f", 0, 0.2703, 0.5845], ["La", "8f", 0, 0.4616, 0.1553], ["Bi", "4c", 0, 0.8425, 0.25], ["S", "8f", 0, 0.096, 0.1218], ["S", "8f", 0, 0.3615, 0.0382]]}}, "values": {"formation_energy_eV_per_atom": -2.002, "energy_above_hull_meV_per_atom": 45, "cohesive_energy_eV_per_atom": 5.66, "band_gap_eV": 0.0, "states_at_fermi_level_per_eV_per_atom": 0.67, "unenhanced_sommerfeld_coefficient_mJ_per_K2_per_mol_of_atoms": 1.59, "density_g_per_cm3": 6.26, "volume_Å3_per_atom": 28.22, "magnetic_order": "antiferromagnetic", "kind_of_order_is_decided_in_this_method": true, "net_moment_μB_per_formula_unit": 0.0, "formation_energy_with_spin_orbit_eV_per_atom": -1.999, "band_gap_with_spin_orbit_eV": 0.0, "states_at_fermi_level_with_spin_orbit_per_eV_per_atom": 0.67, "dimensions_of_bonding": 3, "is_polar": false, "nearest_neighbours_Å": {"La–S": 2.86, "La–Bi": 3.27}, "neighbours": {"La1": "6 S (2 at 2.90 and 4 at 2.97 Å) and 12 La at 4.00 to 4.26 Å [LaS₆ octahedron]", "La2": "2 S at 2.86 Å (145° apart), 2 Bi at 3.27 Å and 4 La at 3.98 Å", "La3": "5 S (1 at 2.92, 2 at 2.93 and 2 at 2.96 Å), 1 Bi at 3.79 Å and 10 La at 4.00 to 4.26 Å", "La4": "3 S (1 at 2.87 and 2 at 2.92 Å), 2 Bi at 3.35 Å and 8 La at 3.97 to 4.08 Å", "Bi": "8 La (2 at 3.27, 4 at 3.35 and 2 at 3.79 Å) [1 more La at 4.36 Å]", "S1": "6 La at 2.86 to 2.93 Å", "S2": "6 La at 2.87 to 2.97 Å"}, "lowest_mixture_of_other_formulas": [{"formula": "LaS", "space_group": "Fm-3m", "share_of_atoms": 0.727, "formation_energy_eV_per_atom": -2.466, "structure_is_from": "the Materials Project"}, {"formula": "La2Bi", "space_group": "I4/mmm", "share_of_atoms": 0.273, "formation_energy_eV_per_atom": -0.93, "structure_is_from": "the Materials Project"}], "energy_above_that_mixture_meV_per_atom": 45}, "notes_on_the_results": {"notes": ["Through its 2 to 6 S, each La shares edges with 0 to 12 La, and corners with 6 to 10 La (La–S–La 87 to 180°). That count leaves out Bi.", "The relaxed crystal is itself among the listed phases, one from Alexandria.", "Only some starts reach its moments, and DFT often gives such a metal moments that the real one lacks, so this one's may not be real."]}, "run_times": {"relaxation_and_ground_state": ["The learned potential PET-MAD, first guess at the structure, which DFT may not use (22 atoms): 10 s on 4 vCPUs (Intel Xeon).", "r²SCAN+rVV10 single point, 10 runs: from 26 s (22 atoms, 54 k-points, light settings) to 7.2 min (22 atoms, 54 k-points, spin-polarised, light settings) on 4 vCPUs, summing to 28 min.", "r²SCAN+rVV10 single point, 5 runs: from 35 s (22 atoms, 160 k-points) to 3.8 min (44 atoms, 48 k-points, spin-polarised, light settings) on 16 vCPUs, summing to 9.7 min.", "r²SCAN+rVV10 relaxation (22 atoms, 96 k-points, spin-polarised, 5 steps): 8 s on one H100 GPU.", "r²SCAN+rVV10 relaxation (22 atoms, 96 k-points, 5 steps): 43 s on 16 vCPUs (Intel Xeon).", "r²SCAN+rVV10 single point (22 atoms, 160 k-points, spin-polarised): 19 min on 4 vCPUs (Intel Xeon 6975P-C).", "r²SCAN+rVV10 single point with band energies (44 atoms, 80 k-points, bands at 62 k-points, spin-polarised): 12 s on one H100 GPU.", "r²SCAN+rVV10 single point with density of states (44 atoms, 24 k-points, 192-point k-mesh for the density of states, spin-polarised): 1.9 min on 16 vCPUs (AMD EPYC).", "r²SCAN+rVV10+SOC single point with density of states (44 atoms, 24 k-points, 192-point k-mesh for the density of states): 2.6 min on one H100 GPU.", "Together these used 6.4 vCPU-hours and 2.9 min of an H100."]}}